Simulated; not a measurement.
{"formula": "TbRu4P12", "space_group": "Im-3", "property": "Bader charges", "method": {"name": "r²SCAN, with Bader's analysis of the density", "program": "our DFT code", "known_error": "In our tests on ten compounds of lanthanides with 4f in the core, our DFT code's charge on the lanthanide was 0.03 to 0.08 e higher than VASP's, and no other element's differed by more."}, "notes": ["A Bader charge is not an oxidation state: in a salt it's usually smaller, and in an alloy it also counts how the atoms share the space.", "Our own script averages the atoms' charges, and gives any maximum of the density on a bond between two like atoms of a non-metal or metalloid to those atoms.", "Electrons between the atoms, as in an electride, count as an atom's unless the density has a maximum there.", "The remaining notes are on the crystal's structure and ground state.", "Tb is calculated as trivalent, with its 4f electrons held in the core, so their moment and levels are left out. Its PAW file is pslibrary's, regenerated with an added f projector that was set by agreement with VASP."], "values": {"mean_charges_e": {"Tb": 1.82, "Ru": 0.05, "P": -0.17}, "mean_basin_volumes_Å3": {"Tb": 16.1, "Ru": 15.0, "P": 15.4}}, "structure": {"cell": {"a": 8.051}, "sites": [["Tb", "2a", 0, 0, 0], ["Ru", "8c", 0.25, 0.25, 0.25], ["P", "24g", 0, 0.1427, 0.357]], "relaxed_in": "r²SCAN", "starting_structure": "a calculated one from the Materials Project"}, "ground_state": {"method": "r²SCAN", "program": "our DFT code", "energy_above_hull_meV_per_atom": 42, "magnetic_order_without_4f_moments": "none"}, "run_times": {"this_property": ["Our DFT code, r²SCAN single point with Bader charges (17 atoms, 7×7×7 k-mesh): 36 s on 4 vCPUs (AMD EPYC)."]}}